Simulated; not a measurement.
{"material": "SnSSe (Se–Sn–S from the bottom) on SnSe₂, parallel", "series": ["One layer on SnSe₂, parallel, on a common lattice: the upper layer changes", "SnSSe (Se–Sn–S from the bottom) on one layer, parallel, on a common lattice: the lower layer changes"], "method": "Plane-wave PAW DFT in VASP, with static nuclei and a dipole correction, for a free-standing stack. It's relaxed in r²SCAN+rVV10 at 380 eV and 12×12 k-points, and again in each of rev-vdW-DF2, optB86b-vdW and LDA, on that method's own lattice. The layers are strained to one lattice, at which their tensions cancel, so there is no moiré. HSE06-D3(BJ) gives single points on the r²SCAN+rVV10 structures, at 350 eV and 9×9 k-points. The RPA is a single point on PBEsol's orbitals at the r²SCAN+rVV10 structures, at 350 eV and 6×6 k-points in a cell 21 Å high, extrapolated from a response of up to 150 eV, without its long-wave term. Levels are generalised Kohn–Sham ones, on the mesh and the lines of symmetry, or for HSE06 on its mesh and at the main method's edges and valleys. Spin–orbit coupling is left out unless it's named, and starts with spin were tried in r²SCAN+rVV10. Each layer's type of structure is assumed, and it may never have been made in that form. The whole upper layer is shifted along the cell's long diagonal, and at each shift only its mean place in the plane is held. Each stacking keeps its symmetry, which in the hollows is threefold. Barriers and stresses are read from a Fourier series through those energies and slopes. Real bilayers switch by moving their walls, so the barrier gives no coercive field. The FFT grids are set by hand, so that compared runs share them, and VASP warns wherever one is under its accurate size.", "definitions": "In the eclipsed stacking the facing anions lie over each other, and the hollow ones are a third and two thirds of the cell's long diagonal from it. A stacking's letters are its planes' sites from the bottom, with capitals for the anions and a space between layers. Two layers are parallel if the sites run the same way from the first plane of each to its second. The binding energy is against the layers alone on the same lattice, per area of one interface, and a spacing is between the facing planes of atoms. The potential's step is the electrostatic potential in the vacuum above less that below, and so is positive where the dipole points up. An electron's vacuum level is that much higher below than above. The polarisation is the dipole per area, which is ε₀ times the step. The moved electrons are those that cross the middle of a gap as the layers are put together.", "known_errors": ["Against measurements, r²SCAN+rVV10's mean absolute error, as a share of their mean, is 16% for the steps of BN's and four dichalcogenides' parallel stacks of 2 to 6 layers (chiefly Wang et al., arXiv:2108.07659, and Cao et al., arXiv:2407.20303; 14 values, mostly too low; 18% in changes between like cases, with 13 of 16 the right way; mark met); 2.8% for a BN bilayer's steps up to 1.7 GPa (arXiv:2609.30491; 5 values, mostly too high; 13% in changes between like cases, with 10 of 10 the right way; mark met); 6% for the splittings at K between the layers of WSe₂ (2 values; 36% in changes between like cases, with 1 of 1 the right way; mark met); 7% for bilayers' shear modes (10 values, mostly too low; 29% in changes between like cases, with 4 of 4 the right way; mark met); 6% for their breathing modes (7 values, mostly too low; 48% in changes between like cases, with 5 of 5 the right way; mark met); 51% for a shear wall's width in WS₂ (Weston et al., arXiv:1911.12664, who don't define it; 1 value, too high; mark missed); 0.3% for hexagonal layers' lattice constants, against their bulk crystals' (11 values, mostly too high; 2.2% in changes between like cases, with 53 of 53 the right way; mark met); 1.6% for the distances between layers' middles, against their bulk crystals' (13 values, mostly too high; 3.4% in changes between like cases, with 67 of 67 the right way; mark met). The marks are our own, and were set beforehand.", "Barriers and binding energies weren't checked against measurements. In an early sample of these bilayers, the bridge's energy differs from the RPA's by 6% (40 cases, and 30% at worst) in r²SCAN+rVV10, and by 77% (40 cases, mostly above, and 124% at worst) in HSE06-D3(BJ). Neither the RPA nor HSE06-D3(BJ) has its own spacings, on which that energy depends steeply.", "The LDA has no long-range dispersion. Its binding energies in an early sample of bilayers differ from r²SCAN+rVV10's by 34% (144 cases, mostly below, and 50% at worst).", "In an early sample, Quantum ESPRESSO differs from VASP by 7% (47 cases, mostly below, and at worst −9.9 against +1.9 mV) in the step, and 11% (56 cases, mostly below, and 18% at worst) in the bridge's energy. Each such percentage is the sum of the differences' sizes over the sum of the values'. A later case can differ by more than the sample's worst.", "A Janus layer's own step differs between the codes through Quantum ESPRESSO's potentials, which were made for PBE. In one MoSSe layer its step is 11% under VASP's with PseudoDojo's and 5% over with SG15's, while harder potentials move VASP's by under 2%.", "Band edges and gaps weren't checked against measurements. These methods' gaps, HSE06's included, are usually under a free layer's quasiparticle gap."], "layers_from_the_bottom": [{"layer": "SnSe₂", "structure": "octahedral (T)", "r²SCAN+rVV10": {"own_lattice_constant_A": 3.816, "strain_percent": -1.08, "size_of_its_own_step_V": 0.0}}, {"layer": "SnSSe (Se–Sn–S from the bottom)", "structure": "octahedral (T)", "r²SCAN+rVV10": {"own_lattice_constant_A": 3.736, "strain_percent": 1.02, "size_of_its_own_step_V": 0.3}}], "symmetry": "The two hollow stackings aren't related by symmetry, so they can differ in energy, and their dipoles needn't be opposite.", "lattice_constant_A": {"r²SCAN+rVV10": 3.774, "rev-vdW-DF2": 3.797, "optB86b-vdW": 3.789, "LDA": 3.732}, "binding_energy_in_the_lower_hollow_meV_per_A2": {"r²SCAN+rVV10": 16.16, "LDA": 13.13}, "stackings": {"first hollow": {"sites": "AbC AbC", "spacing_A": {"r²SCAN+rVV10": 3.152, "rev-vdW-DF2": 2.951, "optB86b-vdW": 2.963, "LDA": 2.784}, "potential's_step_mV": {"r²SCAN+rVV10": -301.3, "rev-vdW-DF2": -333.8, "optB86b-vdW": -335.4, "LDA": -299.2, "HSE06-D3(BJ)": -316.3}, "upward_force_left_on_the_upper_layer_eV_per_A_per_cell": {"HSE06-D3(BJ)": -0.109}, "electrons_moved_up_1e12_per_cm2": {"r²SCAN+rVV10": [0.02]}, "shear_mode_of_rigid_layers_per_cm": {"r²SCAN+rVV10": 16.3, "optB86b-vdW": 18.8, "LDA": 21.5}, "breathing_mode_of_rigid_layers_per_cm": {"r²SCAN+rVV10": 26.9, "rev-vdW-DF2": 27.6, "optB86b-vdW": 27.6, "LDA": 30.0}, "gap_eV": {"r²SCAN+rVV10": 1.016, "rev-vdW-DF2": 0.586, "rev-vdW-DF2 with spin–orbit coupling": 0.521, "optB86b-vdW": 0.599, "LDA": 0.571, "HSE06": 1.393}, "valence_and_conduction_edges_against_the_vacuum_above_eV": {"r²SCAN+rVV10": [-6.529, -5.513], "rev-vdW-DF2": [-6.382, -5.796], "rev-vdW-DF2 with spin–orbit coupling": [-6.31, -5.789], "optB86b-vdW": [-6.335, -5.735], "LDA": [-6.292, -5.721], "HSE06": [-6.744, -5.352]}, "their_places": {"r²SCAN+rVV10": ["0.24 of the way from Γ to M, with 96% and 4% on the layers from the bottom", "M, with 60% and 40% on the layers from the bottom"], "rev-vdW-DF2 with spin–orbit coupling": ["Γ, with 90% and 10% on the layers from the bottom", "M, with 54% and 46% on the layers from the bottom"], "HSE06": ["0.24 of the way from Γ to M, with 96% and 4% on the layers from the bottom", "M, with 68% and 32% on the layers from the bottom"]}}, "second hollow": {"sites": "AbC BcA", "energy_over_the_first_hollow_meV_per_cell": {"r²SCAN+rVV10": 14.6, "LDA": 39.74, "HSE06-D3(BJ)": 24.37, "RPA@PBEsol": 3.26}, "spacing_A": {"r²SCAN+rVV10": 3.25, "rev-vdW-DF2": 3.131, "optB86b-vdW": 3.136, "LDA": 2.993}, "potential's_step_mV": {"r²SCAN+rVV10": -301.9, "rev-vdW-DF2": -332.1, "optB86b-vdW": -334.1, "LDA": -295.4, "HSE06-D3(BJ)": -316.8}, "upward_force_left_on_the_upper_layer_eV_per_A_per_cell": {"HSE06-D3(BJ)": -0.1}, "electrons_moved_up_1e12_per_cm2": {"r²SCAN+rVV10": [0.07]}, "shear_mode_of_rigid_layers_per_cm": {"r²SCAN+rVV10": 13.1, "optB86b-vdW": 12.9, "LDA": 13.5}, "breathing_mode_of_rigid_layers_per_cm": {"r²SCAN+rVV10": 26.5, "rev-vdW-DF2": 26.7, "optB86b-vdW": 26.8, "LDA": 27.5}, "gap_eV": {"r²SCAN+rVV10": 0.858, "rev-vdW-DF2": 0.412, "optB86b-vdW": 0.431, "LDA": 0.346, "HSE06": 1.239}, "valence_and_conduction_edges_against_the_vacuum_above_eV": {"r²SCAN+rVV10": [-6.531, -5.673], "rev-vdW-DF2": [-6.383, -5.971], "optB86b-vdW": [-6.336, -5.904], "LDA": [-6.296, -5.95], "HSE06": [-6.747, -5.508]}, "their_places": {"r²SCAN+rVV10": ["0.24 of the way from Γ to M, with 97% and 3% on the layers from the bottom", "M, with 56% and 44% on the layers from the bottom"], "rev-vdW-DF2 with spin–orbit coupling": ["Γ, with 93% and 7% on the layers from the bottom", "M, with 54% and 46% on the layers from the bottom"], "HSE06": ["0.24 of the way from Γ to M, with 97% and 3% on the layers from the bottom", "M, with 60% and 40% on the layers from the bottom"]}}, "bridge": {"sites": "midway between the hollows", "energy_over_the_first_hollow_meV_per_cell": {"r²SCAN+rVV10": 22.45, "LDA": 38.89, "HSE06-D3(BJ)": 36.15, "RPA@PBEsol": 15.58}, "spacing_A": {"r²SCAN+rVV10": 3.31, "LDA": 3.019}, "potential's_step_mV": {"r²SCAN+rVV10": -299.7, "LDA": -292.3, "HSE06-D3(BJ)": -315.3}, "upward_force_left_on_the_upper_layer_eV_per_A_per_cell": {"HSE06-D3(BJ)": -0.097}}, "eclipsed": {"sites": "AbC CaB", "energy_over_the_first_hollow_meV_per_cell": {"r²SCAN+rVV10": 79.71, "LDA": 96.25, "HSE06-D3(BJ)": 132.02}, "spacing_A": {"r²SCAN+rVV10": 3.868, "rev-vdW-DF2": 3.747, "optB86b-vdW": 3.744, "LDA": 3.671}, "potential's_step_mV": {"r²SCAN+rVV10": -294.1, "rev-vdW-DF2": -317.7, "optB86b-vdW": -319.6, "LDA": -278.9, "HSE06-D3(BJ)": -311.8}, "upward_force_left_on_the_upper_layer_eV_per_A_per_cell": {"HSE06-D3(BJ)": -0.078}}}, "sliding_between_the_hollows": {"change_in_the_step_from_the_first_to_the_second_mV": {"r²SCAN+rVV10": -0.6, "rev-vdW-DF2": 1.7, "optB86b-vdW": 1.3, "LDA": 3.8, "HSE06-D3(BJ)": -0.5}, "half_the_change_in_polarisation_pC_per_m": {"r²SCAN+rVV10": 0.002, "rev-vdW-DF2": 0.008, "optB86b-vdW": 0.006, "LDA": 0.017, "HSE06-D3(BJ)": 0.002}, "methods_agree_on_that_change's_sign": "too small to tell in some", "methods_agree_on_the_lower_hollow": "yes", "barrier_from_the_lower_hollow_meV_per_cell": {"r²SCAN+rVV10": 23.41, "LDA": 44.67}, "barrier_from_the_lower_hollow_meV_per_A2": {"r²SCAN+rVV10": 1.898, "LDA": 3.702}, "barrier_from_the_higher_hollow_meV_per_cell": {"r²SCAN+rVV10": 8.82, "LDA": 4.93}, "largest_shear_stress_out_of_the_lower_hollow_MPa": {"r²SCAN+rVV10": 377.0, "LDA": 650.0}}, "r²SCAN+rVV10_along_the_long_diagonal": {"shift_from_the_eclipsed_stacking_A": [0.0, 1.09, 2.179, 2.724, 3.269, 3.814, 4.358, 5.448], "energy_meV_per_cell": [79.71, 51.6, 0.0, 10.98, 22.45, 20.9, 14.6, 54.54], "spacing_A": [3.868, 3.575, 3.152, 3.226, 3.31, 3.296, 3.25, 3.604], "potential's_step_mV": [-294.1, -296.8, -301.3, -300.6, -299.7, -300.6, -301.9, -297.1]}, "r²SCAN+rVV10_structure_in_the_first_hollow": {"cell_A": [[3.2687, -1.8872, 0.0], [3.2687, 1.8872, 0.0], [0.0, 0.0, 24.0]], "fractional_positions": {"Se": "0.0000 0.0000 0.3049; 0.6667 0.6667 0.4378; 0.0000 0.0000 0.5691", "Sn": "0.3333 0.3333 0.3713; 0.3333 0.3333 0.6353", "S": "0.6667 0.6667 0.6951"}}, "run_times": ["r²SCAN+rVV10 relaxation in VASP, 15 runs (3 to 6 atoms): 46 to 534 s each on 8 vCPUs (AMD EPYC, Intel Xeon).", "r²SCAN+rVV10 relaxation in VASP, 6 runs (6 atoms): 299 to 456 s each on 16 vCPUs (AMD EPYC).", "r²SCAN+rVV10 single point and bands in VASP, 2 runs (6 atoms): 121 to 132 s each on 16 vCPUs (Intel Xeon).", "r²SCAN+rVV10 single points in VASP, 3 runs (6 atoms): 174 to 617 s each on 8 vCPUs (AMD EPYC, Intel Xeon).", "rev-vdW-DF2 relaxation in VASP, 18 runs (3 to 6 atoms): 28 to 355 s each on 8 vCPUs (AMD EPYC, Intel Xeon).", "rev-vdW-DF2 single point and bands in VASP, 2 runs (6 atoms): 106 to 111 s each on 8 vCPUs (AMD EPYC).", "rev-vdW-DF2 single point and bands with spin–orbit coupling in VASP, 2 runs (6 atoms): 242 to 535 s each on 16 vCPUs (AMD EPYC, Intel Xeon).", "rev-vdW-DF2 single points in VASP, 2 runs (6 atoms): 240 to 251 s each on 8 vCPUs (AMD EPYC).", "optB86b-vdW relaxation in VASP, 18 runs (3 to 6 atoms): 33 to 311 s each on 8 vCPUs (AMD EPYC, Intel Xeon).", "optB86b-vdW single point and bands in VASP, 2 runs (6 atoms): 93 to 101 s each on 8 vCPUs (AMD EPYC).", "optB86b-vdW single points in VASP, 2 runs (6 atoms): 213 to 217 s each on 8 vCPUs (AMD EPYC, Intel Xeon).", "LDA relaxation in VASP, 18 runs (3 to 6 atoms): 24 to 509 s each on 8 vCPUs (AMD EPYC, Intel Xeon).", "LDA single point and bands in VASP, 2 runs (6 atoms): 103 to 171 s each on 8 vCPUs (AMD EPYC).", "LDA single points in VASP, 2 runs (6 atoms): 143 to 190 s each on 8 vCPUs (AMD EPYC, Intel Xeon).", "HSE06-D3(BJ) single point in VASP, 4 runs (6 atoms): 744 to 1,422 s each on 32 vCPUs (AMD EPYC, Intel Xeon).", "r²SCAN+rVV10 single points with spin in VASP, 2 runs (6 atoms): 327 to 367 s each on 8 vCPUs (AMD EPYC).", "r²SCAN+rVV10 single points of the layers, together and alone, in VASP, 2 runs (6 atoms): 181 to 224 s each on 8 vCPUs (AMD EPYC).", "RPA single point on PBEsol's orbitals in VASP, 3 runs (6 atoms): 2,221 to 3,514 s each on 32 vCPUs (AMD EPYC)."]}